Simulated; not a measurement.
{"subject": "A step of wet etching: the Ga–O bond of Ga(OH)₂(H₂O)–OIn(OH)₂(H₂O), attacked in water by HF₂⁻, with 3 further water molecules", "context": "The cluster is a free molecule that stands for one site of an oxide of In, Ga, Zn or Sn, such as IGZO or ITO, with no lattice to hold it. A metal starts with at most four neighbours here, fewer than it has in many solids, and so may react far more easily than its film. Its levels include its uptake of water, which is taken to be fast, so they aren't like for like with a nonmetal's. It can take up only the case's own few waters, which it shares with any second metal, so it may still have too few. The etchant is met in buffered and dilute HF. Clusters and etchants are crossed systematically, so this needn't be a workable etch, and one step's rate isn't a film's etch rate.", "cluster_smiles": "[OH][In]([OH])(<-[OH2])[O:2][Ga:1]([OH])([OH])<-[OH2]", "etchant_smiles": "[F-:3].F", "numbered_atoms": "1 is the centre, 2 leaves it, and 3 or an atom like it attacks. Protons on N, O, S and halogens are free to move, so the names are of the starting forms.", "total_charge": -1, "method": {"search": "A learned potential (OrbMol-v2), with a correction for the solvent that we fitted to DFT, searched at random for the complexes, intermediates and saddles, with protons passing directly or by way of the other molecules. It kept only paths on which the named etchant breaks the named bond, though a water may bind the centre too, and which leave the cluster's other bonds whole. So an attack by another of the molecules, on another bond or on a capping group may be faster. It also left out structures with a further bridge to a metal, which can be much lower. Most of that search ran on a quicker network that we taught to copy the potential, which then refined the lowest. A second search tried more of the waters on each metal, and other ways of sharing them and their protons, at the minima and saddles of the likelier paths, and a third did so again at those that then seemed to decide the barrier. DFT converged those that seemed clearly lower, and ωB97M-V chose among them. B3LYP-D4 binds each of a metal's ligands about 10 kJ/mol more weakly than ωB97M-V. That, and its liking for H₃O⁺, were then allowed for in choosing those forms, the paths and the side wells. All structures are closed shells, so no path by way of radicals, or of the solid's own electrons and holes, was searched.", "structures_and_vibrations": "B3LYP-D4 in PySCF, in a C-PCM continuum of water with SMD's radii (but at least 2 Å for metals), then converged the lowest candidates, followed each saddle downhill to both its ends by relaxations in short steps, and gave the vibrations, by differences of its forces. Its basis is def2-SVP on H to F, and def2-TZVP on heavier atoms without the main groups' f functions, with diffuse functions on N, chalcogens and halogens. Every structure, vibration and energy here is from DFT or beyond. ", "energies": "Final energies are single points by PySCF, in the def2-TZVPD basis with density fitting, in SMD's continuum of water at 25 °C, with SMD18's radii for Br and I and at least 2 Å for each metal. Elements past Kr have def2's scalar-relativistic core potentials, and there is no other relativity, no spin–orbit coupling and no counterpoise correction. The second continuum is C-PCM, with 1.2 times the van der Waals radii (1.32 Å for H, and at least 2.4 Å for metals) and no surface tensions. The values in a vacuum are on the same structures. There most ions with two or more negative charges don't bind their last electrons, which only the basis holds in. CCSD(T) is a composite estimate of its basis limit in a vacuum, with ωB97M-V's solvation energy added: Hartree–Fock in quadruple zeta, MP2's correlation extrapolated from triple and quadruple zeta (both by PySCF), and Psi4's DLPNO-CCSD(T) less its local MP2 in triple zeta, with its normal cut-offs, but for a tight one on pairs and looser ones on triples. The bases are jun-cc-pV(n+d)Z for H, B to F and Al to Cl, cc-pwCVnZ for the d block, and aug-cc-pwCVnZ less its highest diffuse shell for the heavier p block, with core potentials from Cu on. The d block's outer cores and the heavier p block's d shells are correlated, and other cores are frozen. On 14 small reactions of ours, the local approximation was 0.014 eV (0.6% of their mean size) from canonical CCSD(T) on average, and at most 0.04 eV (3%), and bound every complex a little too weakly.", "charges_and_bond_orders": "Charges, Wiberg's bond orders (both in intrinsic atomic orbitals) and frontier levels are ωB97M-V's in SMD. Atoms are numbered by their lines in that point's own structure, and angles are in degrees.", "free_energies": "A free energy adds to each method's energy the zero-point and thermal terms of a rigid rotor and harmonic oscillator, with Grimme's free-rotor entropy for soft modes, at 1 mol/L. Each state is the lowest arrangement that was found for it, with no symmetry number or entropy of conformers, so values are for one bond. Changes of conformer and of hydrogen bonds, the moves of protons away from an intermediate's centre or within the reactants' and products' complexes, and a metal's uptake of water are all taken to be fast.", "barriers_and_rates": "The barrier is the largest rise in free energy along the path, from the separate reactants, their complex, or any intermediate that is reached before that rise's top. B3LYP-D4, with estimated thermal terms, judges which minima off the path are so reached. But where such a minimum seemed deep enough to raise the barrier, and its way in lay within about 30 kJ/mol of that top, ωB97M-V at 25 °C settles it for all methods. Every method's barrier is along the path that is lowest by ωB97M-V, which needn't be its own lowest. Rates are Eyring's, with no tunnelling or recrossing. The continuum is that of pure water at 25 °C at every temperature, which is a rough stand-in for a hot or concentrated bath, and its own entropy is counted in the energy. Bringing molecules together costs a gas's entropy here, so a barrier from the separate reactants probably grows too fast with temperature, by roughly 15 kJ/mol in 100 K, and these rates give no reliable activation energy."}, "known_errors": "These calculations missed their check against measurements, in every method. On 31 measured rates of molecules in water, ωB97M-V's barriers are 13 kJ/mol (17%) off on average, which is over a hundredfold in rate. It orders 49 of 53 clearly different pairs of molecules' rates rightly, but its differences are about as far off as the measured ones are large. Against 19 etch rates of Si, Ge and their compounds, each taken as one site's barrier, it's 27 kJ/mol (30%) off, and orders only 16 of 21 clear pairs rightly, so it doesn't predict selectivities. Its 22 activation energies are 30 kJ/mol (51%) too low on average. No molecule tested an oxidation, fluoride's attack on Si, or any bond of Si or Ge but Si–O, and nothing tested HfO₂, ZrO₂, a low-k film or any III–V compound but AlN. For metals, ωB97M-V's barriers are 15 kJ/mol (29%) too low on average for eight exchanges on dissolved Al and Ga. Against nine etch rates of metals' oxides they are 44 (54%) too low, and order only 8 of 14 clear pairs rightly. In our own tests, three new searches in place of the one, with an earlier and less thorough way of following them up, moved 102 barriers by 4 kJ/mol (6%) on average, 13 of them by over 10, and by at most 26. Converging and vibrating the structures again in a triple-zeta basis on every atom moved 21 smaller cases' barriers by 1.2 kJ/mol (1.4%) on average, and by at most 4. The forces leave out the grid's response. Adding it, on a finer grid, moved 34 structures' free energies by 0.3 kJ/mol on average (0.4% of a typical barrier), and by at most 3.", "separate_reactants": {"about": "The zero of every level is the cluster alone at 1 mol/L, and the etchant together with its waters at 1 mol/L, each in the continuum. The cluster's form has OH(Ga) and OH(Ga)(In) in place of the named form's O(Ga)(In) and OH₂(Ga), since none was found that is clearly lower by ωB97M-V. Its metal has taken up no more water there, so the other levels include any that it then binds. The etchant's waters are arranged as in a further search, for forms with fewer hydrogen bonds, whose softer vibrations lower the free energy. ", "cluster": {"centre": "Ga2", "centre's_charge": 1.39, "centre's_neighbours": [{"atoms": "Ga2–O5", "group": "OH(In), which leaves", "length_ang": 1.93, "bond_order": 0.48, "charge": -0.87, "hydrogen_bonds_accepted": 0}, {"atoms": "Ga2–O1", "group": "OH", "length_ang": 1.85, "bond_order": 0.65, "charge": -0.91, "hydrogen_bonds_accepted": 1, "angle_from_the_leaving_atom": 103}, {"atoms": "Ga2–O3", "group": "OH", "length_ang": 1.869, "bond_order": 0.61, "charge": -0.88, "hydrogen_bonds_accepted": 1, "angle_from_the_leaving_atom": 99}, {"atoms": "Ga2–O4", "group": "OH", "length_ang": 1.834, "bond_order": 0.71, "charge": -0.93, "hydrogen_bonds_accepted": 0, "angle_from_the_leaving_atom": 111}], "highest_filled_eV": -10.788, "lowest_empty_eV": -0.016}, "etchant_with_its_waters": {"molecules": "HF₂⁻ + 3 H₂O", "highest_filled_eV": -11.33, "imaginary_modes_counted_as_real_per_cm": ["52i"]}}, "mechanism": "binding first: the metal takes a new group, beside its waters or in place of one, and the bond breaks afterwards", "lowest_path_found": [{"point": "the reactants' complex", "molecules": "GaInH₁₃O₉⁺ + 2 F⁻ + H₂O", "free_energy_at_25_C_kJ_per_mol": {"ωB97M-V": -39.8, "PBE0-D3(BJ)": -33.6, "r²SCAN-D4": -59.4, "LC-ωPBE-D3(BJ)": -32.1}, "energy_without_thermal_terms_by_ωB97M-V_kJ_per_mol": -140.1, "centre": "Ga6", "centre's_charge": 1.36, "centre's_neighbours": [{"atoms": "Ga6–O5", "group": "OH(In), which leaves", "length_ang": 1.909, "bond_order": 0.51, "charge": -0.88, "hydrogen_bonds_accepted": 0}, {"atoms": "Ga6–O7", "group": "OH", "length_ang": 1.863, "bond_order": 0.62, "charge": -0.92, "hydrogen_bonds_accepted": 1, "angle_from_the_leaving_atom": 103}, {"atoms": "Ga6–O8", "group": "OH", "length_ang": 1.838, "bond_order": 0.71, "charge": -0.93, "hydrogen_bonds_accepted": 0, "angle_from_the_leaving_atom": 113}, {"atoms": "Ga6–O9", "group": "OH", "length_ang": 1.866, "bond_order": 0.62, "charge": -0.89, "hydrogen_bonds_accepted": 1, "angle_from_the_leaving_atom": 101}]}, {"point": "saddle 1", "what": "Between the two ends of its descents, Ga6–F10 forms.", "unstable_mode_per_cm": "100i", "that_mode_mostly_changes": ["Ga6–F10"], "free_energy_at_25_C_kJ_per_mol": {"ωB97M-V": -27.7, "PBE0-D3(BJ)": -16.6, "r²SCAN-D4": -45.5, "LC-ωPBE-D3(BJ)": -17.7}, "energy_without_thermal_terms_by_ωB97M-V_kJ_per_mol": -122.4, "centre": "Ga6", "centre's_charge": 1.32, "centre's_neighbours": [{"atoms": "Ga6–O5", "group": "OH(In), which leaves", "length_ang": 1.895, "bond_order": 0.51, "charge": -0.87, "hydrogen_bonds_accepted": 0}, {"atoms": "Ga6–O7", "group": "OH", "length_ang": 1.883, "bond_order": 0.57, "charge": -0.89, "hydrogen_bonds_accepted": 1, "angle_from_the_leaving_atom": 109}, {"atoms": "Ga6–O8", "group": "OH", "length_ang": 1.852, "bond_order": 0.68, "charge": -0.95, "hydrogen_bonds_accepted": 0, "angle_from_the_leaving_atom": 118}, {"atoms": "Ga6–O9", "group": "OH", "length_ang": 1.897, "bond_order": 0.58, "charge": -0.92, "hydrogen_bonds_accepted": 1, "angle_from_the_leaving_atom": 99}, {"atoms": "Ga6–F10", "group": "F", "length_ang": 2.442, "bond_order": 0.18, "charge": -0.69, "hydrogen_bonds_accepted": 1, "angle_from_the_leaving_atom": 81}]}, {"point": "intermediate 1", "what": "an intermediate with the bond whole, and a new group other than water on the metal", "molecules": "GaInH₁₃O₉F + F⁻ + H₂O", "free_energy_at_25_C_kJ_per_mol": {"ωB97M-V": -50.5, "PBE0-D3(BJ)": -34.4, "r²SCAN-D4": -65.6, "LC-ωPBE-D3(BJ)": -35.6}, "energy_without_thermal_terms_by_ωB97M-V_kJ_per_mol": -149.8, "centre": "Ga6", "centre's_charge": 1.34, "centre's_neighbours": [{"atoms": "Ga6–O5", "group": "OH(In), which leaves", "length_ang": 1.914, "bond_order": 0.51, "charge": -0.86, "hydrogen_bonds_accepted": 0}, {"atoms": "Ga6–O7", "group": "OH", "length_ang": 1.879, "bond_order": 0.59, "charge": -0.9, "hydrogen_bonds_accepted": 1, "angle_from_the_leaving_atom": 114}, {"atoms": "Ga6–O8", "group": "OH", "length_ang": 1.851, "bond_order": 0.69, "charge": -0.94, "hydrogen_bonds_accepted": 0, "angle_from_the_leaving_atom": 120}, {"atoms": "Ga6–F10", "group": "F", "length_ang": 1.956, "bond_order": 0.41, "charge": -0.64, "hydrogen_bonds_accepted": 1, "angle_from_the_leaving_atom": 89}, {"atoms": "Ga6–O12", "group": "OH₂", "length_ang": 2.12, "bond_order": 0.32, "charge": -0.72, "hydrogen_bonds_accepted": 0, "angle_from_the_leaving_atom": 89}]}, {"point": "saddle 2", "what": "Between the two ends of its descents, Ga6–F11 forms.", "unstable_mode_per_cm": "65i", "that_mode_mostly_changes": ["Ga6–F11"], "free_energy_at_25_C_kJ_per_mol": {"ωB97M-V": -38.1, "PBE0-D3(BJ)": -22.5, "r²SCAN-D4": -50.7, "LC-ωPBE-D3(BJ)": -22.9}, "energy_without_thermal_terms_by_ωB97M-V_kJ_per_mol": -135.0, "centre": "Ga6", "centre's_charge": 1.37, "centre's_neighbours": [{"atoms": "Ga6–O5", "group": "OH(In), which leaves", "length_ang": 1.885, "bond_order": 0.54, "charge": -0.86, "hydrogen_bonds_accepted": 0}, {"atoms": "Ga6–O7", "group": "OH", "length_ang": 1.832, "bond_order": 0.71, "charge": -0.94, "hydrogen_bonds_accepted": 0, "angle_from_the_leaving_atom": 114}, {"atoms": "Ga6–O8", "group": "OH", "length_ang": 1.859, "bond_order": 0.61, "charge": -0.89, "hydrogen_bonds_accepted": 1, "angle_from_the_leaving_atom": 110}, {"atoms": "Ga6–F10", "group": "F", "length_ang": 1.856, "bond_order": 0.51, "charge": -0.62, "hydrogen_bonds_accepted": 1, "angle_from_the_leaving_atom": 101}, {"atoms": "Ga6–F11", "group": "F", "length_ang": 2.885, "bond_order": 0.08, "charge": -0.7, "hydrogen_bonds_accepted": 3, "angle_from_the_leaving_atom": 78}]}, {"point": "intermediate 2", "what": "an intermediate with the bond whole, and a new group other than water on the metal", "molecules": "GaInH₁₁O₈F₂⁻ + 2 H₂O", "free_energy_at_25_C_kJ_per_mol": {"ωB97M-V": -62.7, "PBE0-D3(BJ)": -44.9, "r²SCAN-D4": -76.3, "LC-ωPBE-D3(BJ)": -46.1}, "energy_without_thermal_terms_by_ωB97M-V_kJ_per_mol": -156.0, "centre": "Ga6", "centre's_charge": 1.35, "centre's_neighbours": [{"atoms": "Ga6–O5", "group": "OH(In), which leaves", "length_ang": 1.926, "bond_order": 0.49, "charge": -0.86, "hydrogen_bonds_accepted": 0}, {"atoms": "Ga6–O7", "group": "OH", "length_ang": 1.891, "bond_order": 0.56, "charge": -0.89, "hydrogen_bonds_accepted": 1, "angle_from_the_leaving_atom": 111}, {"atoms": "Ga6–O8", "group": "OH", "length_ang": 1.861, "bond_order": 0.67, "charge": -0.95, "hydrogen_bonds_accepted": 0, "angle_from_the_leaving_atom": 123}, {"atoms": "Ga6–F10", "group": "F", "length_ang": 1.975, "bond_order": 0.39, "charge": -0.65, "hydrogen_bonds_accepted": 1, "angle_from_the_leaving_atom": 88}, {"atoms": "Ga6–F11", "group": "F", "length_ang": 1.956, "bond_order": 0.4, "charge": -0.64, "hydrogen_bonds_accepted": 1, "angle_from_the_leaving_atom": 89}]}, {"point": "held point 1", "what": "No lower saddle was found for this part, in which Ga6–O5 breaks. In its place this is the structure relaxed with O5–Ga6 held apart, from which DFT falls to the bonded side when it's let go.", "force_left_on_that_bond_eV_per_ang": 0.02, "free_energy_at_25_C_kJ_per_mol": {"ωB97M-V": -25.3, "PBE0-D3(BJ)": -21.0, "r²SCAN-D4": -36.8, "LC-ωPBE-D3(BJ)": -16.4}, "energy_without_thermal_terms_by_ωB97M-V_kJ_per_mol": -111.5, "centre": "Ga6", "centre's_charge": 1.42, "centre's_neighbours": [{"atoms": "Ga6–O5", "group": "OH(In), which leaves", "length_ang": 3.479, "bond_order": 0.04, "charge": -0.93, "hydrogen_bonds_accepted": 1}, {"atoms": "Ga6–O7", "group": "OH", "length_ang": 1.832, "bond_order": 0.67, "charge": -0.91, "hydrogen_bonds_accepted": 1, "angle_from_the_leaving_atom": 77}, {"atoms": "Ga6–O8", "group": "OH", "length_ang": 1.854, "bond_order": 0.63, "charge": -0.89, "hydrogen_bonds_accepted": 1, "angle_from_the_leaving_atom": 71}, {"atoms": "Ga6–F10", "group": "F", "length_ang": 1.837, "bond_order": 0.55, "charge": -0.65, "hydrogen_bonds_accepted": 0, "angle_from_the_leaving_atom": 174}, {"atoms": "Ga6–F11", "group": "F", "length_ang": 1.832, "bond_order": 0.55, "charge": -0.65, "hydrogen_bonds_accepted": 0, "angle_from_the_leaving_atom": 73}]}, {"point": "the products' complex", "molecules": "InH₁₀O₆⁺ + GaH₃O₃F⁻ + F⁻ + H₂O", "free_energy_at_25_C_kJ_per_mol": {"ωB97M-V": -39.3, "PBE0-D3(BJ)": -33.2, "r²SCAN-D4": -53.8, "LC-ωPBE-D3(BJ)": -29.8}, "energy_without_thermal_terms_by_ωB97M-V_kJ_per_mol": -132.0, "centre": "Ga6", "centre's_charge": 1.42, "centre's_neighbours": [{"atoms": "Ga6–O5", "group": "OH₂(In), which leaves", "length_ang": 3.818, "bond_order": 0, "charge": -0.74, "hydrogen_bonds_accepted": 0}, {"atoms": "Ga6–O7", "group": "OH", "length_ang": 1.852, "bond_order": 0.65, "charge": -0.9, "hydrogen_bonds_accepted": 1}, {"atoms": "Ga6–O8", "group": "OH", "length_ang": 1.855, "bond_order": 0.62, "charge": -0.89, "hydrogen_bonds_accepted": 1}, {"atoms": "Ga6–O9", "group": "OH", "length_ang": 1.862, "bond_order": 0.59, "charge": -0.85, "hydrogen_bonds_accepted": 2}, {"atoms": "Ga6–F11", "group": "F", "length_ang": 1.835, "bond_order": 0.57, "charge": -0.64, "hydrogen_bonds_accepted": 0}]}], "barrier": {"at_25_C_kJ_per_mol": {"ωB97M-V": 37.5, "PBE0-D3(BJ)": 23.9, "r²SCAN-D4": 39.4, "LC-ωPBE-D3(BJ)": 29.8, "ωB97M-V in C-PCM": 32.4}, "range_over_the_methods_kJ_per_mol": 15.5, "that_range_as_percent_of_ωB97M-V's_barrier": 41, "by_ωB97M-V_it_runs": "from intermediate 2 to held point 1", "its_parts_by_ωB97M-V_kJ_per_mol": {"energy_in_a_vacuum": 28.3, "the_continuum": 16.3, "zero_point_energy": -3.1, "thermal_enthalpy": 0.3, "minus_T_times_entropy": -4.2}, "the_same_rise_by_the_structures'_B3LYP-D4_kJ_per_mol": 26.1}, "rates": [{"celsius": 25, "barrier_by_ωB97M-V_kJ_per_mol": 37.5, "log10_of_the_rate_per_second_with_1_mol_per_L_of_etchant": {"ωB97M-V": 6.2, "PBE0-D3(BJ)": 8.6, "r²SCAN-D4": 5.9, "LC-ωPBE-D3(BJ)": 7.6, "ωB97M-V in C-PCM": 7.1}}, {"celsius": 80, "barrier_by_ωB97M-V_kJ_per_mol": 37.2, "log10_of_the_rate_per_second_with_1_mol_per_L_of_etchant": {"ωB97M-V": 7.4, "PBE0-D3(BJ)": 9.4, "r²SCAN-D4": 7.1, "LC-ωPBE-D3(BJ)": 8.5, "ωB97M-V in C-PCM": 8.1}}], "another_path": {"mechanism": "binding first: the metal takes a new group, beside its waters or in place of one, and the bond breaks afterwards", "points": ["the reactants' complex", "saddle 1", "intermediate 1", {"point": "saddle 3", "what": "Between the two ends of its descents, Ga6–O5 breaks.", "unstable_mode_per_cm": "88i", "that_mode_mostly_changes": ["O5–Ga6"], "free_energy_at_25_C_kJ_per_mol": {"ωB97M-V": -22.7, "PBE0-D3(BJ)": -9.9, "r²SCAN-D4": -36.7, "LC-ωPBE-D3(BJ)": -9.3}, "energy_without_thermal_terms_by_ωB97M-V_kJ_per_mol": -117.5, "centre": "Ga6", "centre's_charge": 1.36, "centre's_neighbours": [{"atoms": "Ga6–O5", "group": "OH(In), which leaves", "length_ang": 2.788, "bond_order": 0.12, "charge": -0.94, "hydrogen_bonds_accepted": 0}, {"atoms": "Ga6–O7", "group": "OH", "length_ang": 1.867, "bond_order": 0.6, "charge": -0.89, "hydrogen_bonds_accepted": 1, "angle_from_the_leaving_atom": 77}, {"atoms": "Ga6–O8", "group": "OH", "length_ang": 1.846, "bond_order": 0.68, "charge": -0.95, "hydrogen_bonds_accepted": 0, "angle_from_the_leaving_atom": 72}, {"atoms": "Ga6–O9", "group": "OH", "length_ang": 1.879, "bond_order": 0.57, "charge": -0.85, "hydrogen_bonds_accepted": 2, "angle_from_the_leaving_atom": 86}, {"atoms": "Ga6–F11", "group": "F", "length_ang": 1.862, "bond_order": 0.52, "charge": -0.67, "hydrogen_bonds_accepted": 0, "angle_from_the_leaving_atom": 171}]}, "the products' complex"], "barrier_at_25_C_kJ_per_mol": {"ωB97M-V": 40.0, "PBE0-D3(BJ)": 35.0, "r²SCAN-D4": 39.6, "LC-ωPBE-D3(BJ)": 36.8, "ωB97M-V in C-PCM": 39.1}}, "net_reaction": {"about": "That bond's reaction with the neutral reagent, between separate molecules in the continuum with no explicit water, each at 1 mol/L but for water, which is pure. The form of [OH][Ga]([OH])(<-[OH2])[O][In]([OH])([OH])<-[OH2] that is used has OH(Ga) and OH(Ga)(In) in place of the named form's O(Ga)(In) and OH₂(Ga), since none was found that is clearly lower by ωB97M-V. Against eight measured equilibria, ωB97M-V's net reactions are 28 kJ/mol (109%) too favourable for the four in which HF replaces a borate's OH, and 6 (47%) off on average for the rest. Against the NBS tables (Wagman et al., J. Phys. Chem. Ref. Data 11, Suppl. 2, 1982), ωB97M-V in SMD hydrates a lone HF 14 kJ/mol (43%) too weakly, and a water 4 kJ/mol (16%) too strongly, which by itself makes the side with HF too high.", "smiles": "F + [OH][Ga]([OH])(<-[OH2])[O][In]([OH])([OH])<-[OH2] >> [OH][Ga]([OH])(<-[OH2])[F] + [OH][In]([OH])([OH])<-[OH2]", "free_energy_at_25_C_kJ_per_mol": {"ωB97M-V": -8.2, "PBE0-D3(BJ)": -3.1, "r²SCAN-D4": -3.5, "LC-ωPBE-D3(BJ)": -7.9, "CCSD(T)": -7.7}, "energy_without_thermal_terms_by_ωB97M-V_kJ_per_mol": 22.5}, "starts_in_the_search": 11004, "doubts": ["Some of these results are doubtful; see the notes after them."], "series": ["Ga(OH)₂(H₂O) bound to a metal through O, in which what changes is the group that leaves", "Ga(OH)₂(H₂O)–OIn(OH)₂(H₂O) with each etchant"], "structures_ang": {"the separate cluster": ["O -1.987 -0.583 0.917", "Ga -0.627 -1.515 0.079", "O 0.881 -1.516 1.182", "O -0.945 -3.170 -0.645", "O -0.030 -0.272 -1.271", "In 0.489 1.699 -0.593", "O 1.682 2.751 -1.837", "O -1.184 2.180 0.454", "O 1.909 0.827 0.859", "H -1.589 1.315 0.685", "H 0.701 -1.820 2.084", "H -1.794 -3.199 -1.111", "H 0.607 -0.650 -1.900", "H 1.179 3.491 -2.214", "H -2.852 -0.763 0.518", "H 1.988 1.332 1.686", "H 1.570 -0.108 1.108"], "the reactants' complex": ["O -2.570 -2.280 -0.458", "In -1.132 -0.857 -0.035", "O -1.140 0.401 -1.876", "O 0.501 -1.967 -1.170", "O 0.283 0.483 0.914", "Ga 2.129 0.001 0.994", "O 2.536 -0.379 -0.784", "O 3.149 1.249 1.879", "O 2.032 -1.618 1.916", "F 1.162 1.381 -2.233", "F -2.421 2.438 -0.866", "O 0.156 2.921 -0.319", "O -0.551 -2.102 1.778", "O -2.649 0.604 0.814", "H -3.155 -1.948 -1.155", "H -1.675 1.214 -1.652", "H 1.374 -1.453 -1.086", "H 0.669 -2.849 -0.801", "H -3.549 0.242 0.783", "H 3.473 1.933 1.274", "H -0.203 0.753 -2.067", "H 2.415 -1.569 2.804", "H 2.130 0.325 -1.355", "H 0.589 2.460 -1.083", "H -0.810 2.872 -0.524", "H 0.447 -2.017 1.920", "H -0.736 -3.048 1.658", "H -2.642 1.413 0.185", "H 0.189 1.400 0.543"], "saddle 1": ["O -2.637 -1.587 -1.896", "In -1.233 -0.504 -0.836", "O -0.635 0.774 -2.571", "O 0.423 -1.896 -1.456", "O 0.101 0.854 0.146", "Ga 1.995 0.806 0.151", "O 2.589 -0.609 -0.940", "O 2.897 2.423 0.222", "O 2.270 0.072 1.879", "F 1.622 1.621 -2.121", "F -1.453 1.612 2.144", "O -0.115 -0.498 3.013", "O -1.353 -1.752 1.064", "O -2.770 0.838 0.167", "H -3.518 -1.424 -1.527", "H 0.333 1.142 -2.421", "H 1.329 -1.471 -1.235", "H 0.398 -2.751 -0.998", "H -2.344 1.180 1.033", "H 2.784 2.825 -0.653", "H -0.641 0.311 -3.423", "H 2.857 0.621 2.419", "H 2.683 -0.202 -1.817", "H 0.790 -0.292 2.647", "H -0.636 0.327 2.836", "H -0.836 -1.339 1.832", "H -1.006 -2.651 0.955", "H -3.575 0.358 0.418", "H -0.319 1.211 0.968"], "intermediate 1": ["O 0.308 -2.976 1.918", "In 0.397 -1.081 1.050", "O -1.189 -1.689 -0.491", "O 2.001 -0.312 2.198", "O 0.251 0.940 0.145", "Ga -1.376 1.692 -0.527", "O -2.741 0.429 -0.799", "O -1.422 3.463 -1.059", "O 1.814 -1.571 -0.687", "F -1.955 2.001 1.315", "F 0.193 -1.136 -2.640", "O -0.733 1.209 -2.489", "O 3.741 0.125 0.244", "O -1.258 -0.243 2.391", "H -0.352 -3.509 1.450", "H -1.886 -0.966 -0.549", "H 2.328 -0.992 2.806", "H -2.031 -0.828 2.442", "H -3.382 0.496 -0.075", "H -1.667 4.026 -0.310", "H 2.572 -0.942 -0.600", "H 1.326 -1.363 -1.538", "H -0.735 -1.612 -1.376", "H -0.061 1.821 -2.826", "H -0.338 0.275 -2.576", "H 3.151 0.030 1.054", "H 3.673 1.056 -0.013", "H -1.595 0.636 2.049", "H 0.964 1.019 -0.507"], "saddle 2": ["O 0.560 -2.022 -0.519", "In 1.158 0.162 -0.841", "O -0.679 0.196 -2.166", "O 2.476 -0.554 -2.298", "O -0.194 0.563 0.869", "Ga -1.776 -0.384 1.256", "O -3.205 0.680 1.682", "O -2.006 -1.783 0.052", "O 1.493 2.248 -0.937", "F -1.253 -1.316 2.774", "F -2.570 1.263 -0.976", "O 1.254 -2.154 2.180", "O 2.636 -0.207 0.895", "O -0.919 3.163 -0.088", "H 0.889 -2.299 0.366", "H -0.520 0.697 -2.981", "H -0.053 2.942 -0.521", "H -0.405 1.520 0.825", "H -2.508 -1.487 -0.722", "H -0.439 -2.041 -0.411", "H -1.573 2.533 -0.481", "H 1.844 2.477 -1.810", "H -3.373 1.156 0.846", "H -1.485 0.643 -1.700", "H 0.371 -1.890 2.530", "H 1.603 -2.826 2.784", "H 3.476 -0.578 0.581", "H 2.240 -0.898 1.487", "H 2.957 0.198 -2.674"], "intermediate 2": ["O -0.081 -1.450 -0.860", "In 1.102 0.499 -0.758", "O -0.056 0.954 -2.676", "O 2.592 -0.668 -1.710", "O -0.636 1.396 0.263", "Ga -2.468 0.816 0.136", "O -2.570 -1.027 -0.272", "O -3.911 1.972 0.346", "O 2.199 2.286 -0.751", "F -2.420 0.435 2.073", "F -2.414 1.222 -1.776", "O -0.379 -1.057 2.727", "O 1.723 -0.222 1.298", "O 3.445 -2.101 0.338", "H -1.073 -1.348 -0.652", "H 0.241 1.785 -3.080", "H 3.086 -2.997 0.256", "H -0.413 1.504 1.200", "H -4.162 1.990 1.281", "H -0.027 -1.849 -1.742", "H 3.189 -1.632 -0.516", "H 1.640 3.001 -0.413", "H -2.758 -1.529 0.535", "H -1.016 1.100 -2.405", "H -0.239 -0.961 3.681", "H -1.168 -0.487 2.517", "H 2.327 -0.995 1.155", "H 0.952 -0.548 1.843", "H 3.295 -0.089 -2.039"], "held point 1": ["O 1.002 1.954 0.027", "In 0.997 -0.141 -0.860", "O 1.560 0.680 -2.682", "O 2.373 -0.717 0.589", "O -1.060 -0.217 -0.546", "Ga -0.628 -0.173 2.906", "O 0.489 -1.519 2.362", "O -0.365 1.534 2.231", "O 0.890 -2.348 -1.496", "F -0.563 -0.050 4.738", "F -2.353 -0.694 2.581", "O -2.402 1.604 -1.910", "O -0.330 -3.373 0.626", "O 0.002 2.943 -2.377", "H 0.545 2.528 -0.632", "H 1.371 0.062 -3.404", "H 2.837 0.068 0.917", "H -1.381 -1.129 -0.602", "H 0.445 1.900 0.862", "H -0.221 2.179 2.940", "H 0.436 -2.823 -0.733", "H 1.765 -2.760 -1.584", "H 1.241 -1.190 1.801", "H -2.975 2.062 -1.277", "H -1.943 0.886 -1.377", "H -0.104 -2.679 1.314", "H -1.292 -3.318 0.515", "H -0.898 2.555 -2.272", "H 0.559 2.175 -2.657"], "the products' complex": ["O -1.259 -0.884 3.366", "In -1.154 0.238 1.601", "O -2.945 1.294 1.871", "O 0.275 1.828 2.428", "O -2.086 -1.404 0.272", "Ga 0.640 -1.428 -2.402", "O 2.384 -0.847 -2.174", "O -0.612 -0.067 -2.550", "O 0.088 -2.376 -0.897", "F 1.262 2.753 0.295", "F 0.546 -2.522 -3.871", "O 0.770 -0.877 1.230", "O -0.810 1.347 -0.330", "O 2.716 0.570 0.143", "H -2.112 -0.714 3.792", "H -3.061 1.913 1.136", "H 0.280 -3.325 -0.933", "H -0.197 2.514 2.925", "H 2.622 0.153 -0.750", "H -0.414 0.536 -3.281", "H 0.005 1.921 -0.242", "H 0.721 2.296 1.645", "H -1.363 -1.859 -0.251", "H 0.623 -1.540 0.505", "H 1.521 -0.304 0.889", "H -0.711 0.802 -1.167", "H 2.732 -0.421 -2.972", "H 2.238 1.439 0.106", "H -2.698 -1.033 -0.383"], "saddle 3": ["O 2.712 1.909 0.808", "In 1.396 0.464 0.081", "O 0.446 -1.344 -0.845", "O 2.218 -1.104 1.531", "O 0.275 1.500 -1.360", "Ga -2.474 1.157 -1.046", "O -2.004 2.106 0.492", "O -2.171 1.881 -2.717", "O -2.086 -0.670 -0.836", "F 0.657 -3.028 1.110", "F -4.335 1.181 -0.983", "O 3.091 -0.123 -1.406", "O -0.170 0.664 1.676", "O -1.551 -1.670 1.720", "H 2.697 1.893 1.777", "H -0.532 -1.124 -0.926", "H 3.132 -1.354 1.323", "H 1.659 -1.950 1.440", "H -1.868 -1.399 0.827", "H -1.202 1.902 -2.790", "H 0.495 -2.102 -0.196", "H -2.645 -1.211 -1.414", "H -2.788 2.279 1.034", "H 3.979 -0.075 -1.014", "H 3.005 -1.030 -1.743", "H -0.887 1.266 1.294", "H -0.639 -0.203 1.819", "H -0.780 -2.264 1.536", "H 0.371 2.449 -1.193"]}, "notes_on_the_results": {"doubts": ["The highest point of the climb is held point 1, and no saddle, so the barrier is only a rough one."]}, "run_times": ["search by a learned potential (OrbMol-v2) plus a model of solvation (29 atoms): 708 s on 32 vCPUs (Intel Xeon).", "convergence of saddles, with the descents to their ends, by B3LYP-D4 in C-PCM water, in PySCF, 6 runs (29 atoms): 499 to 992 s each on 16 vCPUs (AMD EPYC, Intel Xeon).", "relaxation of the lowest candidates by B3LYP-D4 in C-PCM water, in PySCF, 8 runs (29 atoms): 192 to 727 s each on 16 vCPUs (AMD EPYC, Intel Xeon).", "search by a learned potential (OrbMol-v2) plus a model of solvation, 8 runs (12 to 29 atoms): 79 to 1,595 s each on 16 vCPUs (AMD EPYC).", "vibrations by B3LYP-D4 in C-PCM water, in PySCF, 9 runs (29 atoms): 816 to 1,556 s each on 32 vCPUs (AMD EPYC).", "def2-TZVPD single points in PySCF, in four functionals in SMD water, and in ωB97M-V also in C-PCM and a vacuum, 14 runs (29 atoms): 829 to 1,105 s each on 8 vCPUs (AMD EPYC, Intel Xeon).", "relaxation of the lowest candidates by B3LYP-D4 in C-PCM water, in PySCF, 6 runs (17 atoms): 57 to 318 s each on 8 vCPUs (AMD EPYC, Intel Xeon).", "vibrations by B3LYP-D4 in C-PCM water, in PySCF, 3 runs (17 atoms): 321 to 349 s each on 16 vCPUs (AMD EPYC, Intel Xeon).", "def2-TZVPD single points in PySCF, in four functionals in SMD water, and in ωB97M-V also in C-PCM and a vacuum, 8 runs (2 to 17 atoms): 11 to 508 s each on 4 vCPUs (AMD EPYC, Intel Xeon).", "relaxation of the lowest candidates by B3LYP-D4 in C-PCM water, in PySCF, 7 runs (2 to 12 atoms): 12 to 154 s each on 4 vCPUs (AMD EPYC, Intel Xeon).", "vibrations by B3LYP-D4 in C-PCM water, in PySCF, 6 runs (2 to 12 atoms): 7 to 196 s each on 4 vCPUs (AMD EPYC, Intel Xeon).", "search by a learned potential (OrbMol-v2) plus a model of solvation, 3 runs (2 to 10 atoms): 11 to 211 s each on 4 vCPUs (AMD EPYC)."]}